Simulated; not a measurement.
{"formula": "SrAl2O4", "space_group": "P6_122", "property": "Raman spectrum", "method": {"name": "harmonic modes at Γ, from force constants, Born charges and Raman tensors by perturbation theory in r²SCAN, with Placzek's formula for a powder's areas at 532 nm and 300 K, off resonance", "program": "The DFT code, with our own scripts for the modes, their symmetries and their areas", "known_error": "In our tests on 40 insulators, half of 110 measured Raman lines were met within 1.4%, and nine in ten within 7%; none of those crystals had an imaginary mode at Γ."}, "notes": ["Strongest means of largest area. Widths aren't calculated, and a narrow line may stand taller.", "Only a few kinds of bond are examined in naming a mode's motion, so it may also stretch others.", "Polar modes are given at their transverse frequencies, with only the Raman area that is scattered within about 15 cm⁻¹ of those. Their longitudinal and oblique waves scatter at other frequencies, and are left out of the lines, the total and the shares.", "Stability away from Γ wasn't calculated.", "The remaining notes are on the crystal's structure and ground state.", "The gap in r²SCAN is typically 20 to 30% too narrow, by our tests."], "caution": "Some of these results are doubtful; see the notes after them.", "structure": {"cell": {"a": 5.131, "c": 25.206}, "sites": [["Sr", "6b", -0.0018, -0.0036, 0.25], ["Al", "12c", 0.2931, 0.6427, 0.6487], ["O", "6a", 0.6616, 0, 0], ["O", "6b", 0.4201, 0.8402, 0.25], ["O", "12c", 0.0096, 0.3692, 0.1837]], "relaxed_in": "r²SCAN", "starting_structure": "a calculated one from the Alexandria database"}, "values": {"lines_allowed_by_symmetry": 50, "strongest_line_cm-1": null, "strongest_line_percent_of_area": null, "strongest_line_efficiency_1e-9_per_cm_per_sr": null, "total_efficiency_1e-9_per_cm_per_sr": null, "lines": [{"frequency_cm-1": 34, "symmetry": "E1", "area_percent_of_strongest": null, "kinetic_energy_and_motion": "O 82%"}, {"frequency_cm-1": 40, "symmetry": "E2", "area_percent_of_strongest": null, "kinetic_energy_and_motion": "O 43%, Sr 33%, Al 24%"}, {"frequency_cm-1": 57, "symmetry": "A1", "area_percent_of_strongest": null, "kinetic_energy_and_motion": "Sr 45%, O 30%, Al 25%"}, {"frequency_cm-1": 69, "symmetry": "E2", "area_percent_of_strongest": null, "kinetic_energy_and_motion": "O 50%, Sr 37%"}, {"frequency_cm-1": 82, "symmetry": "E1", "area_percent_of_strongest": null, "kinetic_energy_and_motion": "Sr 63%, O 22%, Al 16%"}, {"frequency_cm-1": 98, "symmetry": "E1", "area_percent_of_strongest": null, "kinetic_energy_and_motion": "Sr 57%, O 25%, Al 19%"}, {"frequency_cm-1": 110, "symmetry": "E2", "area_percent_of_strongest": null, "kinetic_energy_and_motion": "Sr 84%"}, {"frequency_cm-1": 137, "symmetry": "E1", "area_percent_of_strongest": null, "kinetic_energy_and_motion": "Sr 59%, O 31%"}, {"frequency_cm-1": 142, "symmetry": "A1", "area_percent_of_strongest": null, "kinetic_energy_and_motion": "Sr 47%, O 38%"}, {"frequency_cm-1": 143, "symmetry": "E2", "area_percent_of_strongest": null, "kinetic_energy_and_motion": "Sr 54%, O 28%, Al 18%"}, {"frequency_cm-1": 158, "symmetry": "E2", "area_percent_of_strongest": null, "kinetic_energy_and_motion": "Sr 67%, O 23%"}, {"frequency_cm-1": 183, "symmetry": "E2", "area_percent_of_strongest": null, "kinetic_energy_and_motion": "O 64%, Al 22%"}, {"frequency_cm-1": 187, "symmetry": "E1", "area_percent_of_strongest": null, "kinetic_energy_and_motion": "O 50%, Sr 27%, Al 23%"}, {"frequency_cm-1": 193, "symmetry": "E1", "area_percent_of_strongest": null, "kinetic_energy_and_motion": "O 52%, Sr 26%, Al 21%"}, {"frequency_cm-1": 205, "symmetry": "A1", "area_percent_of_strongest": null, "kinetic_energy_and_motion": "O 83%"}, {"frequency_cm-1": 226, "symmetry": "E1", "area_percent_of_strongest": null, "kinetic_energy_and_motion": "O 64%, Al 20%, Sr 16%"}, {"frequency_cm-1": 239, "symmetry": "E2", "area_percent_of_strongest": null, "kinetic_energy_and_motion": "O 69%, Al 29%"}, {"frequency_cm-1": 259, "symmetry": "E2", "area_percent_of_strongest": null, "kinetic_energy_and_motion": "O 72%, Al 22%"}, {"frequency_cm-1": 304, "symmetry": "E2", "area_percent_of_strongest": null, "kinetic_energy_and_motion": "O 79%, Al 20%"}, {"frequency_cm-1": 332, "symmetry": "E1", "area_percent_of_strongest": null, "kinetic_energy_and_motion": "O 85%"}, {"frequency_cm-1": 349, "symmetry": "A1", "area_percent_of_strongest": null, "kinetic_energy_and_motion": "O 87%"}, {"frequency_cm-1": 354, "symmetry": "E2", "area_percent_of_strongest": null, "kinetic_energy_and_motion": "O 62%, Al 37%"}, {"frequency_cm-1": 376, "symmetry": "E1", "area_percent_of_strongest": null, "kinetic_energy_and_motion": "O 89%"}, {"frequency_cm-1": 383, "symmetry": "E2", "area_percent_of_strongest": null, "kinetic_energy_and_motion": "O 82%, Al 17%"}, {"frequency_cm-1": 404, "symmetry": "E2", "area_percent_of_strongest": null, "kinetic_energy_and_motion": "O 62%, Al 38%"}, {"frequency_cm-1": 409, "symmetry": "E1", "area_percent_of_strongest": null, "kinetic_energy_and_motion": "Al 52%, O 47%"}, {"frequency_cm-1": 426, "symmetry": "A1", "area_percent_of_strongest": null, "kinetic_energy_and_motion": "Al 52%, O 48%"}, {"frequency_cm-1": 428, "symmetry": "E1", "area_percent_of_strongest": null, "kinetic_energy_and_motion": "O 79%, Al 20%"}, {"frequency_cm-1": 445, "symmetry": "E2", "area_percent_of_strongest": null, "kinetic_energy_and_motion": "O 60%, Al 40%"}, {"frequency_cm-1": 447, "symmetry": "E1", "area_percent_of_strongest": null, "kinetic_energy_and_motion": "O 52%, Al 48%"}, {"frequency_cm-1": 464, "symmetry": "A1", "area_percent_of_strongest": null, "kinetic_energy_and_motion": "O 87%"}, {"frequency_cm-1": 488, "symmetry": "E1", "area_percent_of_strongest": null, "kinetic_energy_and_motion": "O 76%, Al 24%"}, {"frequency_cm-1": 496, "symmetry": "E2", "area_percent_of_strongest": null, "kinetic_energy_and_motion": "O 77%, Al 23%"}, {"frequency_cm-1": 595, "symmetry": "E1", "area_percent_of_strongest": null, "kinetic_energy_and_motion": "Al 68%, O 32%; stretches Al–O"}, {"frequency_cm-1": 596, "symmetry": "E2", "area_percent_of_strongest": null, "kinetic_energy_and_motion": "Al 60%, O 40%"}, {"frequency_cm-1": 597, "symmetry": "A1", "area_percent_of_strongest": null, "kinetic_energy_and_motion": "Al 73%, O 27%; stretches Al–O"}, {"frequency_cm-1": 634, "symmetry": "A1", "area_percent_of_strongest": null, "kinetic_energy_and_motion": "Al 70%, O 30%; stretches Al–O"}, {"frequency_cm-1": 636, "symmetry": "E1", "area_percent_of_strongest": null, "kinetic_energy_and_motion": "Al 71%, O 29%; stretches Al–O"}, {"frequency_cm-1": 640, "symmetry": "E2", "area_percent_of_strongest": null, "kinetic_energy_and_motion": "Al 71%, O 29%; stretches Al–O"}, {"frequency_cm-1": 680, "symmetry": "E1", "area_percent_of_strongest": null, "kinetic_energy_and_motion": "Al 53%, O 47%; stretches Al–O"}, {"frequency_cm-1": 684, "symmetry": "E2", "area_percent_of_strongest": null, "kinetic_energy_and_motion": "Al 53%, O 47%; stretches Al–O"}, {"frequency_cm-1": 792, "symmetry": "E1", "area_percent_of_strongest": null, "kinetic_energy_and_motion": "O 81%, Al 18%; stretches Al–O"}, {"frequency_cm-1": 797, "symmetry": "E2", "area_percent_of_strongest": null, "kinetic_energy_and_motion": "O 72%, Al 28%; stretches Al–O"}, {"frequency_cm-1": 799, "symmetry": "E1", "area_percent_of_strongest": null, "kinetic_energy_and_motion": "O 71%, Al 29%; stretches Al–O"}, {"frequency_cm-1": 800, "symmetry": "A1", "area_percent_of_strongest": null, "kinetic_energy_and_motion": "O 71%, Al 29%; stretches Al–O"}, {"frequency_cm-1": 801, "symmetry": "E2", "area_percent_of_strongest": null, "kinetic_energy_and_motion": "O 74%, Al 26%; stretches Al–O"}, {"frequency_cm-1": 867, "symmetry": "E1", "area_percent_of_strongest": null, "kinetic_energy_and_motion": "O 82%, Al 18%; stretches Al–O"}, {"frequency_cm-1": 872, "symmetry": "E2", "area_percent_of_strongest": null, "kinetic_energy_and_motion": "O 80%, Al 20%; stretches Al–O"}, {"frequency_cm-1": 927, "symmetry": "E2", "area_percent_of_strongest": null, "kinetic_energy_and_motion": "O 76%, Al 23%; stretches Al–O"}, {"frequency_cm-1": 936, "symmetry": "E1", "area_percent_of_strongest": null, "kinetic_energy_and_motion": "O 73%, Al 26%; stretches Al–O"}], "optical_modes_by_where_symmetry_allows_them": {"Raman": "9A1 + 21E2", "infrared": "11A2", "Raman and infrared": "20E1", "neither Raman nor infrared": "11B1 + 10B2"}, "mean_electronic_permittivity": 2.76}, "ground_state": {"method": "r²SCAN", "program": "dft", "energy_above_hull_meV_per_atom": 11, "magnetic_order": "none"}, "notes_on_the_results": {"notes": ["Its lines under 50 cm⁻¹ aren't counted among the strongest, in the shares or in the efficiencies. They lie close to the laser's own line, and their areas go nearly as the inverse square of an unsure frequency. As calculated, and in percent of the strongest line above 50 cm⁻¹, those areas are 2 at 34 and 1 at 40 cm⁻¹.", "By the unsettled areas, the line of largest area above 50 cm⁻¹, at 464 cm⁻¹ and of symmetry A1, has an efficiency of 30.4 × 10⁻⁹ per cm and steradian, and 53% of the area of all the transverse lines above 50 cm⁻¹. Together, they have 57.3 × 10⁻⁹ per cm and steradian.", "No strongest line or area counts as a value, since the structure is unstable as calculated.", "In the vibration at 464 cm⁻¹, with the largest move of an atom taken as 0.1 Å, the first-order changes of length include +0.03 to +0.05 Å for Al–O (1.75 to 1.76 Å long) and −0.10 to −0.01 Å for Sr–O (2.52 to 2.72 Å long, and changing most at 2.52).", "For the three strongest lines above 50 cm⁻¹ by the unsettled areas, the sites with at least 15% of the kinetic energy are: O3 (57%) and O1 (23%) in the A1 line at 464 cm⁻¹; Sr (84%) in the E2 line at 110 cm⁻¹; O3 (55%), Al (24%) and O1 (15%) in the E1 line at 488 cm⁻¹. An element's sites are numbered in the structure's order.", "An imaginary frequency means that in r²SCAN the crystal would distort along that vibration. Moving the atoms along the vibration at 59i cm⁻¹ would lower the space group to P6_1.", "An imaginary mode, A2 at 59i cm⁻¹, isn't Raman-active, and so isn't among the lines.", "The remaining notes are on the crystal's structure and ground state.", "The crystal lies 11 meV per atom above another structure of this formula, a measured one (COD 2002284) in space group P2_1."]}, "run_times": {"this_property": ["r²SCAN DFPT Γ-point phonons, permittivity and Born charges with their ground state (42 atoms, 25 k-points, further k-points of its own for the field's response): 81 s on 16 vCPUs (AMD EPYC).", "r²SCAN DFPT Raman tensors and χ⁽²⁾ with their ground state (42 atoms, 9 k-points, 25-point k-mesh for the density and further k-points of its own for the field's response): 92 s on 16 vCPUs (AMD EPYC).", "Together these used 46 vCPU-minutes."]}}